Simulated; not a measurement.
{"material": "amorphous ZnZrO₃ on 4H-SiC", "family": "amorphous insulators on GaN and silicon carbide", "design": {"channel": "4H-SiC", "host": "Zr", "guest": "Zn", "share": 0.5, "nitrogen": 0}, "what": "one cell of amorphous ZnZrO₃", "formula": "Zn23Zr23O69", "method": "Quenched from the melt with the learned potential PET-MAD, which also gave the vibrations, and relaxed with its cell in r²SCAN (our DFT code). The gap with vibrations is from one snapshot, so its difference from the gap at rest is noisy. A gap is at Γ. It passes over one filled level for every 20 anions, and up to as many empty ones that are spread over fewer than ten atoms. The optical permittivity is from r²SCAN in VASP.", "check_against_measurements": {"summary": "Barriers for holes were compared with 18 photoemission values from three groups, mostly of simple oxides on GaN. A change of insulator within one group's values was 0.63 eV off, against 1.03 eV for predicting no change, but among the metal oxides alone it was hardly better than predicting no change. Barriers for electrons failed the same check (1.6 eV off, no better than no change), and oxynitrides, the interface's own dipole and the other properties are unchecked.", "properties": {"barrier for holes": {"bar": "missed, with an error in a change of 0.63 eV, where 0.5 was allowed and predicting no change gives 1.03", "least_change_taken_as_resolved": "0.65 eV"}}, "failed": {"barrier for electrons": "an error in a change of 1.63 eV, against a bar of 0.50 and 1.60 for predicting no change"}}, "known_limit": "Against 12 measured cases on GaN and SiC, ten of this method's conduction edges were within about 0.8 eV, as often high as low. MgO's was about 3 eV too low, and that of an oxide of Al and Ti 1.5 eV too high. So a change in the barrier for electrons between insulators was no better than predicting none.", "caveats": ["By our own rule, a cell is partly crystallised if its cations' strongest Bragg peak is over half a perfect crystal's. Glassy ones have 0.15 to 0.4 of it, and some lie between.", "The hybrid's gaps of these glasses can miss those of real films by about 2 eV either way. Silica's is 9.9 eV against a measured 8.9 (Afanas'ev and Stesmans, 2000), and MgO's barriers on GaN are 2.3 eV for holes and 0.1 for electrons, against a measured 1.2 and 2.8 (Supardan and colleagues, 2019)."], "quench_ps": 15.0, "partly_crystallised": false, "density_g_cm3": 5.125, "optical_permittivity_zz": 4.075, "gap_ev": {"r2scan": 3.403, "hse06": 4.586, "dielectric_dependent_pbe0": 5.284, "dielectric_dependent_pbe0_with_vibrations": 5.117}, "cations": {"Zn": {"anions_around": 3.957, "median_bond_angstrom": 1.961}, "Zr": {"anions_around": 6.304, "median_bond_angstrom": 2.133}}, "largest_force_left_ev_angstrom": 0.058, "structure_from_learned_potential": {"lattice_angstrom": [[11.511, 0.0, 0.0], [0.0, 11.511, 0.0], [0.0, 0.0, 11.511]], "sites_fractional": [["O", 0.7175, 0.713, 0.1547], ["O", 0.9797, 0.8925, 0.8209], ["O", 0.91, 0.2571, 0.4911], ["O", 0.2683, 0.9764, 0.1889], ["Zn", 0.3017, 0.8817, 0.7507], ["Zn", 0.8159, 0.027, 0.3058], ["Zn", 0.481, 0.0083, 0.8614], ["Zn", 0.3916, 0.35, 0.8359], ["O", 0.4614, 0.07, 0.2707], ["Zr", 0.0158, 0.9434, 0.654], ["O", 0.2255, 0.2131, 0.1312], ["Zr", 0.3861, 0.7421, 0.9982], ["Zr", 0.9473, 0.6598, 0.6973], ["O", 0.0646, 0.798, 0.0825], ["Zn", 0.5873, 0.1061, 0.3787], ["Zr", 0.0904, 0.2004, 0.4831], ["Zn", 0.6855, 0.554, 0.5987], ["O", 0.9374, 0.5132, 0.6171], ["O", 0.5166, 0.3573, 0.9405], ["Zn", 0.6769, 0.8729, 0.1277], ["O", 0.6884, 0.025, 0.1902], ["Zn", 0.962, 0.9379, 0.0912], ["O", 0.966, 0.1095, 0.7072], ["Zn", 0.5406, 0.512, 0.9662], ["O", 0.8095, 0.9499, 0.6651], ["O", 0.514, 0.7486, 0.3218], ["Zn", 0.4895, 0.9728, 0.5835], ["Zr", 0.7886, 0.6884, 0.9854], ["O", 0.9499, 0.791, 0.5608], ["O", 0.4595, 0.3857, 0.507], ["O", 0.7159, 0.1902, 0.679], ["O", 0.2264, 0.9055, 0.9174], ["O", 0.1778, 0.1602, 0.8712], ["Zn", 0.2369, 0.9093, 0.4794], ["O", 0.8561, 0.5421, 0.0719], ["O", 0.8336, 0.4686, 0.3454], ["O", 0.9325, 0.6686, 0.8771], ["O", 0.4346, 0.6211, 0.8609], ["O", 0.7299, 0.0306, 0.453], ["Zr", 0.4251, 0.8872, 0.2536], ["Zr", 0.0915, 0.7777, 0.9133], ["Zr", 0.03, 0.2223, 0.1586], ["O", 0.9466, 0.9377, 0.2584], ["Zr", 0.2833, 0.1334, 0.2942], ["O", 0.3924, 0.0207, 0.715], ["O", 0.4115, 0.0881, 0.9945], ["O", 0.7699, 0.3536, 0.8548], ["O", 0.6398, 0.0538, 0.8596], ["Zr", 0.5681, 0.7171, 0.7822], ["O", 0.5887, 0.5247, 0.2786], ["Zr", 0.4729, 0.716, 0.5144], ["Zn", 0.5595, 0.3983, 0.3714], ["Zr", 0.4281, 0.6066, 0.2516], ["O", 0.3792, 0.5972, 0.4375], ["O", 0.4991, 0.26, 0.7436], ["O", 0.2934, 0.4986, 0.2734], ["O", 0.2193, 0.2577, 0.5993], ["O", 0.9687, 0.2933, 0.0063], ["Zr", 0.639, 0.2402, 0.8746], ["Zn", 0.1734, 0.8301, 0.2026], ["O", 0.6448, 0.2128, 0.0477], ["Zr", 0.9734, 0.8101, 0.3699], ["O", 0.8665, 0.1909, 0.2291], ["Zn", 0.3315, 0.1389, 0.6129], ["O", 0.5049, 0.8718, 0.1018], ["O", 0.1172, 0.6923, 0.743], ["O", 0.3196, 0.2904, 0.3457], ["O", 0.6632, 0.6036, 0.9003], ["Zr", 0.7484, 0.8214, 0.5523], ["O", 0.1015, 0.1665, 0.3148], ["O", 0.1478, 0.8195, 0.3693], ["O", 0.6505, 0.2633, 0.3984], ["Zr", 0.7396, 0.6372, 0.3114], ["Zn", 0.9538, 0.516, 0.2084], ["O", 0.2434, 0.0808, 0.4595], ["O", 0.3592, 0.7411, 0.6629], ["Zn", 0.5366, 0.0994, 0.1092], ["O", 0.2346, 0.5094, 0.6108], ["O", 0.8248, 0.8754, 0.0182], ["O", 0.0044, 0.3331, 0.7641], ["O", 0.4675, 0.609, 0.0804], ["Zn", 0.7836, 0.1354, 0.0861], ["Zn", 0.8512, 0.375, 0.7024], ["Zr", 0.8293, 0.1179, 0.5744], ["Zn", 0.8597, 0.4136, 0.9763], ["Zn", 0.9576, 0.4439, 0.4649], ["Zn", 0.1564, 0.3744, 0.7067], ["O", 0.4993, 0.1293, 0.5277], ["O", 0.0549, 0.0738, 0.052], ["O", 0.9868, 0.0331, 0.5002], ["Zr", 0.0062, 0.1891, 0.8671], ["Zn", 0.2255, 0.3716, 0.203], ["O", 0.7707, 0.6912, 0.6727], ["O", 0.2346, 0.675, 0.9333], ["Zr", 0.2889, 0.4369, 0.4588], ["O", 0.3248, 0.7496, 0.1807], ["O", 0.9327, 0.6603, 0.2964], ["O", 0.535, 0.6067, 0.6492], ["O", 0.7, 0.8107, 0.8609], ["O", 0.853, 0.1044, 0.9321], ["Zn", 0.8049, 0.3007, 0.345], ["Zr", 0.2378, 0.0681, 0.0034], ["O", 0.5849, 0.8396, 0.6199], ["O", 0.2621, 0.4386, 0.8236], ["O", 0.4592, 0.8383, 0.8662], ["Zr", 0.5773, 0.2803, 0.5908], ["O", 0.7883, 0.8081, 0.3827], ["O", 0.0582, 0.3913, 0.1977], ["Zr", 0.2787, 0.6057, 0.7557], ["Zr", 0.7895, 0.9593, 0.8511], ["O", 0.1811, 0.9219, 0.6376], ["O", 0.1101, 0.3802, 0.4447], ["O", 0.6588, 0.6628, 0.4703], ["O", 0.7139, 0.3984, 0.604], ["O", 0.4037, 0.8839, 0.4542]]}, "structure_after_r2scan": {"lattice_angstrom": [[11.466, 0.006, 0.04], [0.006, 11.721, 0.135], [0.04, 0.135, 11.348]], "sites_fractional": [["O", 0.7172, 0.7194, 0.1578], ["O", 0.9834, 0.8806, 0.8298], ["O", 0.9091, 0.26, 0.4947], ["O", 0.2646, 0.9793, 0.1878], ["Zn", 0.3042, 0.8786, 0.747], ["Zn", 0.8354, 0.0352, 0.3141], ["Zn", 0.4823, 0.009, 0.8513], ["Zn", 0.3933, 0.3464, 0.831], ["O", 0.4561, 0.0723, 0.271], ["Zr", 0.0114, 0.9357, 0.6623], ["O", 0.2257, 0.2128, 0.1253], ["Zr", 0.3762, 0.7452, 0.9884], ["Zr", 0.9445, 0.6552, 0.7015], ["O", 0.0601, 0.7991, 0.0883], ["Zn", 0.5998, 0.1054, 0.3636], ["Zr", 0.0967, 0.2112, 0.4842], ["Zn", 0.6768, 0.5508, 0.5962], ["O", 0.9365, 0.5104, 0.6254], ["O", 0.5247, 0.3663, 0.9289], ["Zn", 0.6859, 0.8822, 0.1433], ["O", 0.6939, 0.0288, 0.2164], ["Zn", 0.9613, 0.9418, 0.0958], ["O", 0.9276, 0.0803, 0.7453], ["Zn", 0.534, 0.5169, 0.9653], ["O", 0.8079, 0.94, 0.6599], ["O", 0.5101, 0.7527, 0.3209], ["Zn", 0.4939, 0.973, 0.5745], ["Zr", 0.7845, 0.6953, 0.9886], ["O", 0.9524, 0.7891, 0.5617], ["O", 0.4607, 0.3851, 0.5018], ["O", 0.7179, 0.1963, 0.6807], ["O", 0.2342, 0.8901, 0.9259], ["O", 0.1676, 0.1416, 0.8602], ["Zn", 0.234, 0.9144, 0.482], ["O", 0.8458, 0.5422, 0.0775], ["O", 0.8338, 0.4691, 0.347], ["O", 0.9322, 0.6625, 0.8846], ["O", 0.4317, 0.6275, 0.8564], ["O", 0.7415, 0.0359, 0.4572], ["Zr", 0.4222, 0.8924, 0.2561], ["Zr", 0.0886, 0.7653, 0.9201], ["Zr", 0.0331, 0.2283, 0.1559], ["O", 0.9577, 0.9382, 0.268], ["Zr", 0.2828, 0.1359, 0.291], ["O", 0.3921, 0.0158, 0.7059], ["O", 0.4016, 0.0891, 0.9779], ["O", 0.7755, 0.3484, 0.8564], ["O", 0.6409, 0.0543, 0.8547], ["Zr", 0.5765, 0.7198, 0.7826], ["O", 0.5897, 0.5303, 0.2746], ["Zr", 0.4678, 0.7171, 0.5129], ["Zn", 0.561, 0.3988, 0.3616], ["Zr", 0.4291, 0.613, 0.2485], ["O", 0.3787, 0.5973, 0.4355], ["O", 0.4979, 0.2529, 0.741], ["O", 0.302, 0.497, 0.266], ["O", 0.2334, 0.2659, 0.5929], ["O", 0.9736, 0.3015, 0.9993], ["Zr", 0.6394, 0.2401, 0.8732], ["Zn", 0.1742, 0.8339, 0.2037], ["O", 0.6279, 0.2002, 0.0465], ["Zr", 0.977, 0.7978, 0.3686], ["O", 0.8691, 0.1984, 0.2302], ["Zn", 0.3371, 0.14, 0.6079], ["O", 0.5169, 0.9005, 0.109], ["O", 0.1142, 0.6858, 0.744], ["O", 0.3108, 0.2908, 0.3442], ["O", 0.6629, 0.6085, 0.9029], ["Zr", 0.7488, 0.8172, 0.5509], ["O", 0.0983, 0.1694, 0.3159], ["O", 0.1508, 0.8182, 0.3736], ["O", 0.6497, 0.2649, 0.3911], ["Zr", 0.7419, 0.6332, 0.3104], ["Zn", 0.9554, 0.5127, 0.2069], ["O", 0.2444, 0.0833, 0.4604], ["O", 0.3482, 0.7402, 0.6552], ["Zn", 0.5229, 0.0822, 0.1], ["O", 0.2344, 0.5089, 0.6092], ["O", 0.8227, 0.882, 0.0245], ["O", 0.0063, 0.3044, 0.7369], ["O", 0.4709, 0.6218, 0.076], ["Zn", 0.7713, 0.14, 0.1014], ["Zn", 0.8489, 0.3675, 0.6965], ["Zr", 0.8323, 0.1169, 0.5826], ["Zn", 0.8559, 0.4184, 0.9794], ["Zn", 0.9552, 0.4449, 0.4697], ["Zn", 0.1585, 0.3721, 0.7055], ["O", 0.5081, 0.1276, 0.5214], ["O", 0.0517, 0.0783, 0.0538], ["O", 0.0019, 0.0583, 0.5315], ["Zr", 0.9983, 0.185, 0.8715], ["Zn", 0.2316, 0.3718, 0.1979], ["O", 0.767, 0.6863, 0.6726], ["O", 0.2309, 0.6637, 0.9364], ["Zr", 0.2911, 0.4369, 0.4571], ["O", 0.327, 0.7579, 0.1747], ["O", 0.9381, 0.654, 0.2944], ["O", 0.532, 0.6123, 0.6508], ["O", 0.7097, 0.8136, 0.8583], ["O", 0.8443, 0.1085, 0.9513], ["Zn", 0.8085, 0.3033, 0.3504], ["Zr", 0.2328, 0.0597, 0.9987], ["O", 0.5828, 0.8372, 0.6145], ["O", 0.2627, 0.4351, 0.8243], ["O", 0.465, 0.8395, 0.8623], ["Zr", 0.5777, 0.2767, 0.584], ["O", 0.7938, 0.8039, 0.3807], ["O", 0.0638, 0.3933, 0.1931], ["Zr", 0.2767, 0.6027, 0.7525], ["Zr", 0.7945, 0.9693, 0.8546], ["O", 0.1766, 0.9174, 0.642], ["O", 0.1092, 0.3866, 0.4449], ["O", 0.6576, 0.6617, 0.4664], ["O", 0.7089, 0.3988, 0.5998], ["O", 0.4013, 0.8868, 0.4515]]}, "run_times": ["r²SCAN and HSE06 on the channel's crystal in our DFT code (8 atoms): 8 s on 16 vCPUs (Intel Xeon).", "melt, quench and vibrations of the glass with PET-MAD, 6 runs (115 atoms): 921 to 3,405 s each on 4 vCPUs (AMD EPYC, Intel Xeon).", "r²SCAN relaxation of the glass in our DFT code, 6 runs (115 atoms): 281 to 724 s each on 16 vCPUs (Intel Xeon).", "levels of the glass in our DFT code, once with HSE06 and twice with dielectric-dependent PBE0, 6 runs (115 atoms): 456 to 703 s each on 16 vCPUs (Intel Xeon).", "melt and quench of the insulator on the channel with PET-MAD, 10 runs (285 atoms): 1,230 to 1,763 s each on 16 vCPUs (AMD EPYC).", "r²SCAN relaxation of the stack in our DFT code, 10 runs (381 atoms): 148 to 641 s each on 16 vCPUs (AMD EPYC, Intel Xeon)."]}